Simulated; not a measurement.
{"formula": "Ba2TiSe4", "space_group": "P2_1/m", "property": "surface energy and band edges", "of": {"face": "(1 0 -1)", "termination": "Ba, with Se at 0.31 Å beneath it as cut"}, "method": {"name": "r²SCAN+rVV10 on a slab, with HSE06 for the band edges that are marked so", "program": "dft", "known_error": "In our tests on ten faces, ionisation energies were on average 0.4 eV off in HSE06 and 0.8 in r²SCAN, and up to 1.1 and 1.7 too low (MgO), and seven faces' affinities 0.3 and 0.4 eV off on average, and up to 0.9 and 1.2; the surface energy is untested."}, "notes": ["The cut breaks 11.8 Ba–Se (3.28 to 3.90 Å) bonds per nm², for the two new faces together.", "The slab is bare and stoichiometric. A learned potential (PET-OMat) chose its cut and starting positions, from which r²SCAN+rVV10 relaxed it, with its middle held. A reconstruction may have been missed.", "The remaining notes are on the crystal's structure and ground state.", "The gap in r²SCAN+rVV10 is typically 20 to 30% too narrow, by our tests."], "structure": {"cell": {"a": 7.06, "b": 7.023, "c": 9.27, "beta": 109.28}, "sites": [["Ba", "2e", 0.2087, 0.25, 0.0408], ["Ba", "2e", 0.2935, 0.25, 0.5792], ["Ti", "2e", 0.791, 0.25, 0.2096], ["Se", "2e", 0.5793, 0.25, 0.3633], ["Se", "2e", 0.6269, 0.25, 0.9398], ["Se", "4f", 0.0157, 0.5088, 0.2754]], "relaxed_in": "r²SCAN+rVV10", "starting_structure": "a calculated one from the Alexandria database", "slab": {"atoms": 42, "thickness_A": 19.3, "surface_cell": {"a": 7.02, "b": 9.62, "gamma": 90.0}}}, "values": {"surface_energy_J_per_m2": 0.38, "ionisation_energy_eV": 4.51, "electron_affinity_eV": 2.35, "ionisation_energy_hse06_eV": 4.75, "electron_affinity_hse06_eV": 2.05, "gap_at_face_eV": 2.16, "tensile_surface_stress_averaged_over_directions_N_per_m": 0.1, "outer_atoms_move_out_from_slab_middle_A": {"Ba": -0.18}}, "ground_state": {"method": "r²SCAN+rVV10", "program": "dft", "energy_above_hull_meV_per_atom": 0, "magnetic_order": "none"}, "run_times": {"this_property": ["The learned potential PET-OMat, first guess at the structure, which DFT may not use (14 atoms): 8 s on 4 vCPUs (AMD EPYC).", "The learned potential PET-OMat, screening and relaxations of candidate slabs, 3 runs (at most 128 atoms): from 28 s (1 face) to 4.0 min (13 faces) on 16 vCPUs (Intel Xeon), summing to 5.4 min.", "r²SCAN+rVV10 relaxation in a fixed cell, 6 runs (cell with vacuum): from 16 s (28 atoms, 9 k-points, 4 steps) to 33 s (42 atoms, 6 k-points, 4 steps) on 16 vCPUs (AMD EPYC), summing to 2.3 min.", "r²SCAN+rVV10 single point, 7 runs (cell with vacuum): from 11 s (28 atoms, 9 k-points) to 50 s (42 atoms, 9 k-points) on 16 vCPUs, summing to 2.4 min.", "r²SCAN+rVV10 single point, 5 runs: from 13 s (14 atoms, 3×3×3 k-mesh) to 31 s (28 atoms, 4 k-points, cell with vacuum) on 4 vCPUs (AMD EPYC), summing to 1.9 min.", "r²SCAN+rVV10 single point with band energies, 3 runs (42 atoms, 9 k-points, cell with vacuum): from 47 s (bands at 14 k-points) to 57 s (bands at 17 k-points) on 16 vCPUs (AMD EPYC), summing to 2.6 min.", "r²SCAN+rVV10 single point with band energies, 2 runs (14 atoms, bands at 1 k-point): 16 s (24 k-points) and 19 s (3×3×3 k-mesh) on 4 vCPUs (AMD EPYC).", "HSE06 single point with band energies (14 atoms, 24 k-points, bands at 3 k-points): 24 s on 16 vCPUs (AMD EPYC).", "HSE06 single point, 3 runs (28 atoms, 4 k-points, cell with vacuum): 38 to 61 s each on 16 vCPUs (AMD EPYC), summing to 2.5 min.", "Together these used 4.3 vCPU-hours.", "These runs were for 3 cuts of its faces together."]}}